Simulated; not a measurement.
{"formula": "K2SmYO4", "space_group": "P2/m", "property": "effective masses", "method": {"name": "r²SCAN without spin–orbit coupling or phonons, as the bare bands' conductivity masses, averaged over each edge's carriers at 300 K", "program": "Our DFT code and BoltzTraP2 26.3.1", "known_error": "We have no test with 4f electrons in the core, and in our tests against HSE06 with spin–orbit coupling, r²SCAN's mean masses were 8% off for the electrons of 12 semiconductors and 13% off for the holes of nine, which were mostly too light."}, "notes": ["A carrier's mass is the harmonic mean over directions.", "The distance to the next band is the least at one k-point, among the states within 0.1 eV of the edge.", "Real 4f levels, which are left out, can lie within the gap, and then take the place of a band edge.", "Coordinates of k are in the reciprocal axes of the conventional cell.", "The remaining notes are on the crystal's structure and ground state.", "Sm is calculated as trivalent, with its 4f electrons held in the core, so their moment and levels are left out. Its PAW file is pslibrary's, regenerated with an added f projector that was set by agreement with VASP.", "Sm's empty 4f level may really lie below the conduction band, and narrow the gap.", "The gap in r²SCAN is usually too narrow, unless a real 4f level lies inside it."], "values": {"electron_mass_mₑ": 0.73, "electron_masses_by_direction_mₑ": {"at 14° from [10−1]": 0.64, "at 18° from [101]": 0.77, "along b": 0.78}, "electron_density_of_states_mass_mₑ": 0.88, "effective_density_of_conduction_states_at_300_K_per_cm3": 2.1e+19, "conduction_bottom_at": "zone-boundary point k = (0.5, 0.5, −0.5)", "distance_to_the_next_conduction_band_eV": 0.07, "hole_mass_mₑ": 2.5, "hole_masses_by_direction_mₑ": {"at 3° from a": 1.8, "along b": 1.9, "at 3° from the normal to the ab plane": 6.9}, "hole_density_of_states_mass_mₑ": 5.1, "effective_density_of_valence_states_at_300_K_per_cm3": 2.9e+20, "valence_top_at": "Γ", "distance_to_the_next_valence_band_eV": 0.0}, "structure": {"cell": {"a": 6.077, "b": 3.508, "c": 6.531, "beta": 108.06}, "sites": [["K", "1a", 0, 0, 0], ["K", "1e", 0.5, 0.5, 0], ["Sm", "1f", 0, 0.5, 0.5], ["Y", "1g", 0.5, 0, 0.5], ["O", "2m", 0.2358, 0, 0.6893], ["O", "2n", 0.2764, 0.5, 0.3125]], "relaxed_in": "r²SCAN", "starting_structure": "a calculated one from the Alexandria database"}, "ground_state": {"method": "r²SCAN", "program": "our DFT code", "energy_above_hull_meV_per_atom": 4, "magnetic_order_without_4f_moments": "none"}, "notes_on_the_results": {"notes": ["Two bands meet at the valence top, to within 5 meV."]}, "run_times": {"this_property": ["Our DFT code, r²SCAN single point with band energies (8 atoms, 72 k-points, bands at 113 k-points): 14 s on 4 vCPUs (Intel Xeon).", "Our DFT code, r²SCAN single point with band energies, 4 runs (8 atoms, 72 k-points): from 6 s (bands at 259 k-points) to 7 s (bands at 320 k-points) on 16 vCPUs (Intel Xeon), summing to 27 s.", "BoltzTraP2, band interpolation and Boltzmann transport (8 atoms, 7 bands, 634 irreducible k-points): 9 s on 4 vCPUs (AMD EPYC).", "Together these used 8.7 vCPU-minutes."]}}